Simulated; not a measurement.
{"formula": "K2Se", "space_group": "Fm-3m", "property": "dielectric response", "method": {"name": "r²SCAN perturbation theory for the field, and r²SCAN+rVV10 finite displacements for the vibrations, at 0 K", "program": "dft", "known_error": "In our tests against measurements, in r²SCAN, electronic permittivities of main-group and closed-shell compounds were typically 4% too high (65 crystals), and static ones under 20 were 4% off (85, mostly measured at room temperature)."}, "notes": ["The indices and the reflectance, at normal incidence, hold well below the gap and above the vibrations, and the polarisability is by Clausius and Mossotti's relation.", "The listed frequencies are harmonic, at Γ and transverse, with each degenerate set given once. Stability away from Γ wasn't calculated.", "The remaining notes are on the crystal's structure and ground state.", "The gap in r²SCAN+rVV10 is typically 20 to 30% too narrow, by our tests."], "structure": {"cell": {"a": 7.628}, "sites": [["K", "8c", 0.25, 0.25, 0.25], ["Se", "4a", 0, 0, 0]], "relaxed_in": "r²SCAN+rVV10", "starting_structure": "a measured one from the Crystallography Open Database"}, "values": {"static_permittivity": 5.48, "electronic_permittivity": 3.08, "ionic_permittivity": 2.4, "refractive_index": 1.75, "principal_refractive_indices": [1.755, 1.755, 1.755], "birefringence": 0.0, "reflectance_below_the_gap": 0.075, "electronic_polarisability_Å3_per_formula_unit": 10.8, "static_permittivity_tensor": [[5.48, 0, 0], [0, 5.48, 0], [0, 0, 5.48]], "electronic_permittivity_tensor": [[3.08, 0, 0], [0, 3.08, 0], [0, 0, 3.08]], "born_charges_e": [{"site": "K", "mean": 0.95}, {"site": "Se", "mean": -1.89}], "infrared_active_frequencies_cm-1": [130], "permittivity_that_each_adds": [2.4], "other_optical_frequencies_cm-1": [124], "highest_polar_longitudinal_frequency_cm-1": 173}, "ground_state": {"method": "r²SCAN+rVV10", "program": "dft", "energy_above_hull_meV_per_atom": 0, "magnetic_order": "none"}, "notes_on_the_results": {"notes": ["The ions' part of the static permittivity comes from the vibration at 130 cm⁻¹, whose kinetic energy is 50% K and 50% Se.", "The lowest optical vibration's kinetic energy is 100% K, and the highest one's 50% K and 50% Se.", "The structure's symmetry forbids piezoelectricity."]}, "run_times": {"this_property": ["r²SCAN+rVV10 finite-difference Γ-point phonons with their ground state (3 atoms, 5×5×5 k-mesh): 12 s on 4 vCPUs (AMD EPYC).", "r²SCAN DFPT permittivity and Born charges with their ground state (3 atoms, 5×5×5 k-mesh, further k-points of its own for the field's response): 14 s on 4 vCPUs (AMD EPYC).", "Together these used 1.7 vCPU-minutes."]}}